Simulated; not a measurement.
{"formula": "MgAu11", "space_group": "Cmmm", "property": "relaxed structure and formation energy", "method": {"name": "r²SCAN", "program": "dft", "known_error": "On alloys and other crystals with few anions or none in our tests, it missed measured formation enthalpies by 0.05 eV per atom and volumes by 1.5% on average. Its competing phases and elements may have used any of our builds. Put on one zero, their energies agreed within 0.13 meV per atom in nine of ten, but about one magnetic run in fifty ended in another state."}, "notes": ["A learned potential took the relaxation's first steps, and DFT finished it. No distortion of lower symmetry was looked for, except any that an order of spins or orbitals brings, so the crystal may be unstable against one.", "The values with spin–orbit coupling rest on a further run, with no atom moved. All the others leave it out.", "The hull is built from a list of measured and predicted phases of these elements, in the same method. Most of those were relaxed by a learned potential and then loosely by DFT, which in a few left the potential's cell as it was.", "In our tests the cohesive energies of 22 transition metals missed by 0.4 eV per atom on average, and a compound carries its elements' errors in proportion.", "The states at the Fermi level are averaged over about 0.1 eV.", "A label such as Au1 counts that element's sites, in the structure's order.", "The formation energy is relative to hcp Mg and fcc Au.", "Our list of phases has no other structure of this formula, so none was compared."], "values": {"formation_energy_eV_per_atom": -0.139, "energy_above_hull_meV_per_atom": 3, "cohesive_energy_eV_per_atom": 3.42, "band_gap_eV": 0.0, "states_at_fermi_level_per_eV_per_atom": 0.28, "unenhanced_sommerfeld_coefficient_mJ_per_K2_per_mol_of_atoms": 0.66, "density_g_per_cm3": 17.38, "volume_Å3_per_atom": 17.45, "magnetic_order": "none", "formation_energy_with_spin_orbit_eV_per_atom": -0.139, "band_gap_with_spin_orbit_eV": 0.0, "states_at_fermi_level_with_spin_orbit_per_eV_per_atom": 0.29, "dimensions_of_bonding": 3, "is_polar": false, "nearest_neighbours_Å": {"Au–Au": 2.87, "Mg–Au": 2.87}, "neighbours": {"Mg": "12 Au (8 at 2.87 and 4 at 2.91 Å) [cuboctahedron]", "Au1": "12 Au (4 at 2.90 and 8 at 2.93 Å) [cuboctahedron]", "Au2": "10 Au at 2.87 to 2.97 Å and 2 Mg at 2.87 Å [cuboctahedron]", "Au3": "12 Au at 2.90 to 2.96 Å [cuboctahedron]", "Au4": "10 Au at 2.87 to 2.96 Å and 2 Mg at 2.87 Å [cuboctahedron]", "Au5": "11 Au at 2.89 to 2.96 Å and 1 Mg at 2.91 Å [cuboctahedron]"}, "lowest_mixture_of_other_formulas": [{"formula": "MgAu10", "space_group": "C2/m", "share_of_atoms": 0.917, "formation_energy_eV_per_atom": -0.155, "structure_is_by_analogy": true}, {"formula": "Au", "share_of_atoms": 0.083}], "energy_above_that_mixture_meV_per_atom": 3}, "structure": {"cell": {"a": 4.064, "b": 12.45, "c": 8.277}, "sites": [["Mg", "2a", 0, 0, 0], ["Au", "2d", 0, 0, 0.5], ["Au", "4i", 0, 0.3369, 0], ["Au", "4j", 0, 0.3342, 0.5], ["Au", "4l", 0, 0.5, 0.2445], ["Au", "8n", 0, 0.1658, 0.248]], "relaxed_in": "r²SCAN", "before_relaxation": {"source": "a guess, made by putting other elements into another crystal's structure, and relaxing or resizing it with learned potentials", "space_group": "Cmmm", "cell": {"a": 4.146, "b": 12.399, "c": 8.249}, "sites": [["Mg", "2a", 0, 0, 0], ["Au", "2d", 0, 0, 0.5], ["Au", "4i", 0, 0.3366, 0], ["Au", "4j", 0, 0.3348, 0.5], ["Au", "4l", 0, 0.5, 0.2455], ["Au", "8n", 0, 0.1665, 0.2484]]}}, "notes_on_the_results": {"notes": ["The relaxed crystal is itself among the listed phases, one built by analogy with a form of MgAg₅Au₆.", "No lower state came from starting with parallel spins."]}, "run_times": {"relaxation_and_ground_state": ["The learned potential PET-MAD, first guess at the structure, which DFT may not use (12 atoms): 11 s on 4 vCPUs (AMD EPYC).", "r²SCAN single point, 5 runs (12 atoms): from 15 s (144 k-points, light settings) to 35 s (384 k-points) on 4 vCPUs (AMD EPYC), summing to 1.9 min.", "r²SCAN relaxation, 2 runs (12 atoms): 11 s (162 k-points, 5 steps) and 23 s (384 k-points, 6 steps) on 16 vCPUs (AMD EPYC).", "r²SCAN single point with band energies (12 atoms, 240 k-points, bands at 172 k-points): 20 s on 16 vCPUs (AMD EPYC).", "r²SCAN single point with density of states (12 atoms, 96 k-points, 768-point k-mesh for the density of states): 15 s on 16 vCPUs (AMD EPYC).", "r²SCAN+SOC single point with density of states (12 atoms, 96 k-points, 768-point k-mesh for the density of states): 42 s on 16 vCPUs (AMD EPYC).", "Together these used 38 vCPU-minutes."]}}